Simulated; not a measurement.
{"formula": "LiH3F4", "space_group": "R-3c", "property": "spin–orbit splittings at the band edges", "method": {"name": "r²SCAN with spin–orbit coupling", "program": "dft", "known_error": "In our tests on 11 semiconductors with no atom heavier than tellurium, r²SCAN's split-off energies were typically 5% under the measured ones (in Carrier and Wei, arXiv:cond-mat/0403409), while its gaps are usually too narrow, and its spin splittings have had only one test against measurement (Sakano et al., arXiv:1205.3005)."}, "notes": ["The bands, and so the gap, were made self-consistent with spin–orbit coupling, with no atom moved.", "The crystal has an inversion, which with time reversal keeps every level twofold, so no band's spins are split.", "The remaining notes are on the crystal's structure and ground state.", "The gap of a halide in r²SCAN is typically 25 to 35% too narrow, by our tests."], "caution": "The crystal's structure or ground state is in some doubt; see the notes after the results.", "values": {"r²SCAN_gap_without_the_coupling_eV": 8.8, "r²SCAN_gap_with_the_coupling_eV": 8.8, "valence_top_at": "Γ", "conduction_bottom_at": "Γ", "valence_spin_splitting_meV": 0, "valence_spin_splitting_coefficient_α_eV_Å": 0, "conduction_spin_splitting_meV": 0, "conduction_spin_splitting_coefficient_α_eV_Å": 0}, "structure": {"cell": {"a": 5.657, "c": 14.068}, "sites": [["Li", "6b", 0, 0, 0], ["H", "18e", 0.2362, 0, 0.25], ["F", "6a", 0, 0, 0.25], ["F", "18e", 0.4138, 0, 0.25]], "relaxed_in": "r²SCAN", "starting_structure": "a guess, made by putting other elements into another crystal's structure, and relaxing or resizing it with learned potentials"}, "ground_state": {"method": "r²SCAN", "program": "dft", "energy_above_hull_meV_per_atom": 7, "magnetic_order": "none"}, "notes_on_the_results": {"notes": ["Without the coupling, neither edge is a threefold level that lies clear of the other bands, so no split-off energy is given.", "The remaining notes are on the crystal's structure and ground state.", "The crystal's relaxation moved far from the starting structure."]}, "run_times": {"this_property": ["r²SCAN+SOC single point with band energies (16 atoms, 4×4×4 k-mesh, with a search for the band edges over many further k-points): 6 s on 16 vCPUs (Intel Xeon)."]}}